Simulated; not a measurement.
{"formula": "CaGe2S4", "space_group": "Pnma", "property": "electric field gradients and quadrupole couplings", "method": {"name": "r²SCAN", "program": "dft", "known_error": "In our tests on 74 crystals, 83 quadrupole couplings of various elements lay typically 10% from the measured ones, and within 25% four times in five, though small ones can be far off."}, "notes": ["The gradients are for atoms at rest. Vzz is the tensor's principal value of largest size. A coupling is the size of eQVzz/h, for the isotope's tabulated quadrupole moment Q (Stone, IAEA, INDC(NDS)-0833, 2021). A site's number counts its element's sites in the structure's order.", "The remaining notes are on the crystal's structure and ground state.", "The gap in r²SCAN is typically 20 to 30% too narrow, by our tests."], "structure": {"cell": {"a": 13.712, "b": 7.976, "c": 6.215}, "sites": [["Ca", "4c", 0.2297, 0.25, 0.4836], ["Ge", "4a", 0, 0, 0], ["Ge", "4c", 0.4136, 0.25, 0.9038], ["S", "4c", 0.0624, 0.25, 0.7423], ["S", "4c", 0.4119, 0.25, 0.2574], ["S", "8d", 0.1612, 0.5313, 0.2523]], "relaxed_in": "r²SCAN", "starting_structure": "a calculated one from the Alexandria database"}, "values": {"sites": {"Ca": {"Vzz_1e21_V_per_m2": 1.18, "asymmetry": 0.16, "isotope": "43Ca", "quadrupole_coupling_size_MHz": 1.17, "highest_NQR_line_MHz": 0.25}, "Ge1": {"Vzz_1e21_V_per_m2": 3.31, "asymmetry": 0.45, "isotope": "73Ge", "quadrupole_coupling_size_MHz": 15.7, "highest_NQR_line_MHz": 2.57}, "Ge2": {"Vzz_1e21_V_per_m2": -2.09, "asymmetry": 0.48, "isotope": "73Ge", "quadrupole_coupling_size_MHz": 9.9, "highest_NQR_line_MHz": 1.62}, "S1": {"Vzz_1e21_V_per_m2": 10.6, "asymmetry": 0.03, "Vzz_axis": "towards a neighbouring Ge", "isotope": "33S", "quadrupole_coupling_size_MHz": 17.9, "highest_NQR_line_MHz": 8.93}, "S2": {"Vzz_1e21_V_per_m2": 14.7, "asymmetry": 0.18, "Vzz_axis": "towards a neighbouring Ge", "isotope": "33S", "quadrupole_coupling_size_MHz": 24.7, "highest_NQR_line_MHz": 12.4}, "S3": {"Vzz_1e21_V_per_m2": 12.5, "asymmetry": 0.52, "Vzz_axis": "towards a neighbouring Ge", "isotope": "33S", "quadrupole_coupling_size_MHz": 21.0, "highest_NQR_line_MHz": 11.0}}}, "ground_state": {"method": "r²SCAN", "program": "dft", "energy_above_hull_meV_per_atom": 59, "magnetic_order": "none"}, "notes_on_the_results": {"notes": ["By Löwdin's projections, S1's p orbital along the axis of Vzz holds 1.36 electrons, and the two across it 1.63 each on average; S2's p orbital along the axis of Vzz holds 1.28 electrons, and the two across it 1.68 each on average; S3's p orbital along the axis of Vzz holds 1.35 electrons, and the two across it 1.68 each on average. These counts move charge from anions to cations, so they compare only between sites with like neighbours, and to about 0.03 electron. In our tests such counts followed large changes of a gradient, but not always those of about 10%."]}, "run_times": {"this_property": ["r²SCAN single point with electric field gradients (28 atoms, 60 k-points): 14 s on 16 vCPUs (AMD EPYC).", "r²SCAN single point (28 atoms, 60 k-points): 26 s on 16 vCPUs (AMD EPYC).", "Together these used 11 vCPU-minutes."]}}